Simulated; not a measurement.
{"material": "Li(110) on YOF(0001) (rhombohedral oxyfluoride structure)", "family": "metal films on ceramics with which they would react", "design": {"metal": "Li(110)", "substrate": "YOF(0001)"}, "interface": "Li(110) on YOF(0001) (rhombohedral oxyfluoride structure)", "metal_structure": "bcc", "model": "A clean film on a clean face, at 0 K. It is strained to a common cell with at least six of its atoms to a layer, and never to a smaller one or a multiple of that, even where the two lattices match, so it usually meets the face at many different sites. The work of adhesion is the work to part them, or twice the metal's surface energy if that is less. The contact angle follows from it by the Young–Dupré equation.", "method": "r²SCAN+rVV10 with PAW at 450 eV, in the DFT code. The learned potential PET-MAD searched for the face's reconstruction and the film's placing, and DFT relaxed the lowest that it found, with the ceramic's lower half held and the film's outer layers rigid. There is no dipole correction. Each material's crystal and surface energy, and an insulator's band edges, were calculated once beforehand, and aren't among this design's timed runs.", "check_against_measurements": {"summary": "This method failed its check. On 45 pairs that would react, changes in the work of adhesion were 1.3 J/m² from those of liquid drops, mostly read at second hand, where 0.45 was allowed and predicting none gives 0.94. Under half of the large changes had the right sign. The drops' works were divided by 0.78, for temperature. A real drop lies on the products of its reaction, while this film lies on the unreacted crystal. The angle was not scored, and the height and any barrier are unchecked.", "properties": {}}, "work_of_adhesion_J_per_m2": 0.38, "work_to_part_J_per_m2": 0.38, "work_to_part_before_sides_relax_J_per_m2": 0.63, "work_to_part_by_PET_MAD_J_per_m2": 0.74, "given_back_as_sides_relax_J_per_m2": {"film": 0.14, "ceramic": 0.1}, "contact_angle_degrees": 108, "metal_surface_energy_J_per_m2": 0.55, "ceramic_surface_energy_mean_of_both_faces_J_per_m2": 0.68, "first_layer_above_highest_ceramic_atom_angstrom": 1.7, "first_layer_to_nearest_ceramic_atom": {"Li–F": {"least_angstrom": 1.9, "mean_angstrom": 2.18, "film_atoms": 9, "film_atoms_near_the_least": 8, "near_means_within_angstrom": 0.35}, "Li–Y": {"least_angstrom": 3.37, "mean_angstrom": 3.48, "film_atoms": 9, "film_atoms_near_the_least": 9, "near_means_within_angstrom": 0.35}, "Li–O": {"least_angstrom": 3.58, "mean_angstrom": 3.91, "film_atoms": 9, "film_atoms_near_the_least": 6, "near_means_within_angstrom": 0.35}}, "in_the_top_angstrom_of_a_cell_of_the_bare_face": "1 F", "area_angstrom2": 74.5, "film_principal_strains": [0.0141, -0.0437], "angle_as_laid_between_film_shortest_in_plane_bond_and_face_shortest_repeat_degrees": 13.9, "k_mesh": [4, 3, 1], "electron_barrier_with_HSE06_edges_eV": 1.13, "ceramic_HSE06_gap_on_its_mesh_eV": 6.66, "barrier_range_over_the_middle_atoms_eV": 0.18, "barrier_definition": "The bulk's HSE06 conduction edge, lined up on the electrostatic potential at the slab's middle atoms, less the slab's r²SCAN+rVV10 Fermi level. The range is the span of those atoms' line-ups. That span is between single sites of a thin, relaxed slab, and isn't the mean's error. In 173 test designs the innermost atoms alone moved the mean by at most about 0.25 eV.", "bulk_HSE06_and_r2SCAN_edges_seconds_on_16_CPUs": 13, "crystals": ["YOF is indexed in R-3m, with a = 3.786 Å, c = 18.834 Å, as DFT relaxed it. It started from the Crystallography Open Database's entry 2106385, which PET-MAD relaxed first."], "structure_relaxed_by_PET_MAD": {"cell_angstrom": [[-3.786, 6.558, 0.0], [-7.572, -6.558, 0.0], [0.0, 0.0, 31.682]], "elements": ["F", "F", "F", "F", "F", "F", "Y", "Y", "Y", "Y", "Y", "Y", "O", "O", "O", "O", "O", "O", "O", "O", "O", "O", "O", "O", "Y", "Y", "Y", "Y", "Y", "Y", "F", "F", "F", "F", "F", "F", "F", "F", "F", "F", "F", "F", "Y", "Y", "Y", "Y", "Y", "Y", "O", "O", "O", "O", "O", "O", "O", "O", "O", "O", "O", "O", "Y", "Y", "Y", "Y", "Y", "Y", "F", "F", "F", "F", "F", "F", "Li", "Li", "Li", "Li", "Li", "Li", "Li", "Li", "Li", "Li", "Li", "Li", "Li", "Li", "Li", "Li", "Li", "Li", "Li", "Li", "Li", "Li", "Li", "Li", "Li", "Li", "Li", "Li", "Li", "Li", "Li", "Li", "Li", "Li", "Li", "Li"], "positions_angstrom": [[-7.573, -0.001, 5.5], [-5.68, 3.278, 5.5], [-5.68, -3.28, 5.5], [-3.787, -0.001, 5.5], [-1.894, 3.278, 5.5], [-3.787, 6.556, 5.5], [-5.68, 1.092, 6.562], [-3.786, 4.37, 6.562], [-3.786, -2.187, 6.562], [-1.894, 1.092, 6.562], [-7.572, -2.187, 6.562], [-9.466, 1.092, 6.562], [-3.787, 2.185, 7.126], [-9.466, -1.094, 7.126], [-1.894, -1.094, 7.126], [-7.573, -4.373, 7.126], [-5.68, -1.094, 7.126], [-7.573, 2.185, 7.126], [-5.679, 1.092, 8.813], [-3.786, 4.371, 8.813], [-3.786, -2.187, 8.813], [-1.893, 1.092, 8.813], [-7.572, -2.187, 8.813], [-9.465, 1.092, 8.813], [-3.786, 2.185, 9.375], [-9.465, -1.094, 9.375], [-1.893, -1.094, 9.375], [-7.572, -4.372, 9.375], [-5.679, -1.094, 9.375], [-7.572, 2.185, 9.375], [-7.572, 0.0, 10.426], [-5.679, 3.279, 10.426], [-5.679, -3.279, 10.426], [-3.786, 0.0, 10.426], [-1.893, 3.279, 10.426], [0.0, 0.0, 10.426], [-3.787, 2.184, 11.85], [-9.456, -1.083, 11.856], [-1.901, -1.092, 11.85], [-7.57, -4.378, 11.862], [-5.683, -1.085, 11.857], [-7.58, 2.183, 11.859], [-7.576, 0.008, 12.827], [-5.679, 3.296, 12.797], [-5.683, -3.285, 12.822], [-3.799, -0.002, 12.81], [-1.889, 3.274, 12.798], [-3.786, 6.56, 12.82], [-5.678, 1.114, 13.434], [-3.776, 4.38, 13.402], [-3.799, -2.186, 13.424], [-1.91, 1.07, 13.432], [-7.563, -2.178, 13.427], [-9.471, 1.089, 13.466], [-7.555, 0.017, 15.21], [-5.666, 3.337, 15.145], [-5.677, -3.289, 15.209], [-3.828, -0.025, 15.225], [-1.891, 3.261, 15.107], [-3.801, 6.544, 15.203], [-5.68, 1.159, 15.634], [-3.743, 4.353, 15.608], [-3.785, -2.208, 15.629], [-1.91, 1.098, 15.639], [-7.593, -2.194, 15.63], [-9.476, 1.077, 15.696], [-3.776, 2.238, 16.859], [-9.449, -1.206, 16.892], [-2.002, -0.99, 17.212], [-7.672, -4.351, 16.929], [-5.908, -1.284, 17.246], [-7.426, 2.297, 16.946], [-6.332, -0.186, 18.777], [-9.676, 3.946, 18.664], [-9.244, 1.045, 19.53], [-9.29, -1.599, 18.704], [-11.903, 1.996, 18.74], [-12.191, -1.056, 18.785], [-11.375, -4.217, 18.711], [-14.608, -0.604, 18.675], [-6.943, 2.679, 18.733], [-4.95, 1.039, 21.08], [-8.282, 4.702, 21.14], [-7.714, 1.87, 21.453], [-7.592, -1.048, 21.208], [-10.79, 2.707, 21.291], [-10.642, -0.351, 21.318], [-9.98, -3.168, 21.118], [-13.394, 0.52, 21.167], [-12.942, -2.546, 21.186], [-6.406, 0.262, 23.725], [-9.771, 3.905, 23.725], [-9.35, 0.991, 23.725], [-8.93, -1.924, 23.725], [-12.295, 1.72, 23.725], [-11.874, -1.195, 23.725], [-11.454, -4.11, 23.725], [-14.819, -0.466, 23.725], [-6.826, 3.177, 23.725], [-5.144, 1.355, 26.182], [-8.509, 4.998, 26.182], [-8.088, 2.084, 26.182], [-7.668, -0.831, 26.182], [-11.033, 2.812, 26.182], [-10.612, -0.102, 26.182], [-10.192, -3.016, 26.182], [-13.557, 0.627, 26.182], [-13.136, -2.288, 26.182]]}, "structure_relaxed_by_DFT": {"cell_angstrom": [[-3.786, 6.558, 0.0], [-7.572, -6.558, 0.0], [0.0, 0.0, 31.682]], "elements": ["F", "F", "F", "F", "F", "F", "Y", "Y", "Y", "Y", "Y", "Y", "O", "O", "O", "O", "O", "O", "O", "O", "O", "O", "O", "O", "Y", "Y", "Y", "Y", "Y", "Y", "F", "F", "F", "F", "F", "F", "F", "F", "F", "F", "F", "F", "Y", "Y", "Y", "Y", "Y", "Y", "O", "O", "O", "O", "O", "O", "O", "O", "O", "O", "O", "O", "Y", "Y", "Y", "Y", "Y", "Y", "F", "F", "F", "F", "F", "F", "Li", "Li", "Li", "Li", "Li", "Li", "Li", "Li", "Li", "Li", "Li", "Li", "Li", "Li", "Li", "Li", "Li", "Li", "Li", "Li", "Li", "Li", "Li", "Li", "Li", "Li", "Li", "Li", "Li", "Li", "Li", "Li", "Li", "Li", "Li", "Li"], "positions_angstrom": [[-7.573, -0.001, 5.5], [-5.68, 3.278, 5.5], [-5.68, -3.28, 5.5], [-3.787, -0.001, 5.5], [-1.894, 3.278, 5.5], [-3.787, 6.556, 5.5], [-5.68, 1.092, 6.562], [-3.786, 4.37, 6.562], [-3.786, -2.187, 6.562], [-1.894, 1.092, 6.562], [-7.572, -2.187, 6.562], [-9.466, 1.092, 6.562], [-3.787, 2.185, 7.126], [-9.466, -1.094, 7.126], [-1.894, -1.094, 7.126], [-7.573, -4.373, 7.126], [-5.68, -1.094, 7.126], [-7.573, 2.185, 7.126], [-5.679, 1.092, 8.813], [-3.786, 4.371, 8.813], [-3.786, -2.187, 8.813], [-1.893, 1.092, 8.813], [-7.572, -2.187, 8.813], [-9.465, 1.092, 8.813], [-3.786, 2.185, 9.375], [-9.465, -1.094, 9.375], [-1.893, -1.094, 9.375], [-7.572, -4.372, 9.375], [-5.679, -1.094, 9.375], [-7.572, 2.185, 9.375], [-7.572, 0.0, 10.426], [-5.679, 3.279, 10.426], [-5.679, -3.279, 10.426], [-3.786, 0.0, 10.426], [-1.893, 3.279, 10.426], [0.0, 0.0, 10.426], [-3.782, 2.184, 11.79], [-9.456, -1.089, 11.794], [-1.902, -1.091, 11.791], [-7.57, -4.383, 11.804], [-5.681, -1.086, 11.802], [-7.581, 2.184, 11.796], [-7.568, 0.006, 12.849], [-5.679, 3.302, 12.815], [-5.677, -3.301, 12.839], [-3.806, -0.003, 12.832], [-1.894, 3.271, 12.813], [-3.778, 6.557, 12.843], [-5.679, 1.128, 13.394], [-3.778, 4.379, 13.371], [-3.798, -2.188, 13.392], [-1.908, 1.067, 13.402], [-7.565, -2.186, 13.39], [-9.459, 1.073, 13.428], [-7.528, 0.004, 15.134], [-5.67, 3.348, 15.088], [-5.675, -3.307, 15.104], [-3.844, -0.024, 15.123], [-1.901, 3.262, 15.044], [-3.792, 6.546, 15.128], [-5.677, 1.166, 15.657], [-3.753, 4.365, 15.637], [-3.802, -2.192, 15.65], [-1.911, 1.087, 15.649], [-7.577, -2.211, 15.63], [-9.456, 1.075, 15.739], [-3.765, 2.214, 16.65], [-9.416, -1.19, 16.672], [-1.987, -0.976, 16.928], [-7.665, -4.351, 16.706], [-5.808, -1.369, 16.998], [-7.486, 2.281, 16.711], [-6.316, -0.243, 18.654], [-9.552, 3.905, 18.621], [-9.252, 0.989, 19.408], [-9.319, -1.576, 18.528], [-11.827, 2.051, 18.597], [-12.178, -1.028, 18.686], [-11.404, -4.22, 18.546], [-14.642, -0.586, 18.663], [-6.966, 2.572, 18.596], [-4.949, 1.01, 20.926], [-8.221, 4.688, 21.066], [-7.713, 1.864, 21.334], [-7.562, -1.085, 21.074], [-10.742, 2.691, 21.179], [-10.636, -0.379, 21.23], [-9.937, -3.177, 20.919], [-13.362, 0.549, 21.057], [-12.929, -2.584, 21.006], [-6.409, 0.273, 23.583], [-9.774, 3.916, 23.583], [-9.353, 1.002, 23.583], [-8.933, -1.913, 23.583], [-12.298, 1.73, 23.583], [-11.877, -1.184, 23.583], [-11.457, -4.098, 23.583], [-14.822, -0.455, 23.583], [-6.829, 3.188, 23.583], [-5.147, 1.366, 26.039], [-8.512, 5.009, 26.039], [-8.091, 2.095, 26.039], [-7.671, -0.82, 26.039], [-11.036, 2.823, 26.039], [-10.615, -0.091, 26.039], [-10.195, -3.006, 26.039], [-13.56, 0.638, 26.039], [-13.139, -2.277, 26.039]]}, "notes_on_the_results": {"warnings": ["The ceramic's top, from which the height is taken, is at its highest F, and 0.28 Å above the bare face's. Of the atoms in its outer 1 Å, 2 of 6 F have risen by 0.21 to 0.28 Å. The rest have kept their heights within 0.1 Å.", "By PET-MAD's energies of known phases, these two would react, by 0.03 eV an atom. This is their contact before any new phase has grown."]}, "run_times": ["search of a film's placings with PET-MAD (108 atoms): 65 s on 16 vCPUs (Intel Xeon).", "r²SCAN+rVV10 relaxation of a slab, 5 runs (36 to 108 atoms): 42 to 321 s each on 16 vCPUs (AMD EPYC, Intel Xeon).", "r²SCAN+rVV10 levels of a slab (108 atoms): 68 s on 16 vCPUs (Intel Xeon)."]}